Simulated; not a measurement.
{"formula": "LaZnIn4", "space_group": "P2_1/m", "property": "Bader charges", "method": {"name": "r²SCAN, with Bader's analysis of the density", "program": "our DFT code", "known_error": "In our tests on over 100 crystals, our DFT code's and VASP's mean charges of an element differed by 0.01 e in the median, and by about 0.3 e at most, in perchlorates, where our DFT code's match a calculation with all the electrons."}, "notes": ["Sites are numbered by element in the order of the structure's list, and are given only where an element's atoms differ by 0.05 e or more.", "A Bader charge is not an oxidation state: in a salt it's usually smaller, and in an alloy it also counts how the atoms share the space.", "Our own script averages the atoms' charges, and gives any maximum of the density on a bond between two like atoms of a non-metal or metalloid to those atoms.", "Electrons between the atoms, as in an electride, count as an atom's unless the density has a maximum there."], "structure": {"cell": {"a": 4.554, "b": 7.367, "c": 9.189, "beta": 104.09}, "sites": [["La", "2e", 0.3882, 0.25, 0.7762], ["Zn", "2e", 0.7303, 0.25, 0.4607], ["In", "2a", 0, 0, 0], ["In", "2e", 0.5725, 0.25, 0.1464], ["In", "4f", 0.1809, 0.0488, 0.361]], "relaxed_in": "r²SCAN", "starting_structure": "a calculated one from the Alexandria database"}, "values": {"mean_charges_e": {"La": 1.36, "Zn": -0.28, "In": -0.27}, "charges_of_unlike_sites_e": {"In1": -0.34, "In2": -0.24, "In3": -0.25}, "mean_basin_volumes_Å3": {"La": 25.4, "Zn": 18.4, "In": 26.4}}, "ground_state": {"method": "r²SCAN", "program": "our DFT code", "energy_above_hull_meV_per_atom": 52, "magnetic_order": "none"}, "notes_on_the_results": {"notes": ["The remaining notes are on the crystal's structure and ground state.", "The crystal's structure is within 0.1 Å of space group Cmcm."]}, "run_times": {"this_property": ["Our DFT code, r²SCAN single point with Bader charges (12 atoms, 330 k-points): 25 s on 16 vCPUs (AMD EPYC)."]}}